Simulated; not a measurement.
{"series": "On chlorides, heavier halides and chlorinated surfaces, a metal atom takes as many OH as its valence", "what_changes": "the surface", "about": "These values are gathered from the members' own records, and the series may have further members that aren't given here. A pair of members is compared in the methods that have both. The methods disagree on it if two put it in opposite orders, each by more than any stated margin, and it's otherwise too close to tell if one is within that margin. Signs are counted likewise. A percentage is null where the mean size is within the margin. Agreement between methods doesn't show that they're right.", "quantities": [{"quantity": "the energy to take up the last ligand from its acid, in eV"}, {"quantity": "the energy for the atom to leave with its ligands, in eV"}, {"quantity": "the energy of the whole removal from this site, in eV"}, {"quantity": "the energy of the whole removal from the bulk crystal, in eV", "methods_and_checks": ["A model of a step in thermal atomic layer etching. Materials and reagents are varied systematically, so this pair needn't be a known or workable etch. Each value is the energy of its equation's right side less the left, so a large positive one is a very unfavourable step. What isn't in square brackets is a gas. Each gas is the one written molecule, though some would condense or form dimers, as those of Al and Ga do strongly. Plane-wave PAW DFT, with no zero-point terms. Learned potentials proposed the structures, r²SCAN+rVV10 converged them, and any other method is a single point on those. RPBE has no dispersion term, so can put a state that dispersion binds, as it does a large adsorbed molecule, far too high. This sort missed our check against the temperatures at which chlorosilanes and TiCl₄ begin to etch fluoride powders, which tests only an order. Over 17 cases, the energy of an atom's whole removal from one flat face in r²SCAN+rVV10 put 28 of 38 like pairs (74%) in the measured order, where the mark was 75% and chance gives 50%. Those cases rest on seven slabs, and no other ligand or sort of surface was tested. With two or more ligands on the atom, one search alone can miss a far lower form. "], "members": [{"member": "CoCl₂(10-14)", "note": "[Co's share of the crystal] + 2 H₂O → Co(OH)₂ + 2 HCl. It doesn't depend on the face. Its own record lists a doubt.", "r²SCAN+rVV10": 3.96, "HSE06-D3(BJ)": 4.15, "rev-vdW-DF2": 3.4, "RPBE": 2.35, "ωB97M-V": 4.11}, {"member": "CuCl(110)", "note": "[Cu's share of the crystal] + H₂O → Cu(OH) + HCl. It doesn't depend on the face. Its own record lists a doubt.", "r²SCAN+rVV10": 3.92, "HSE06-D3(BJ)": 3.98, "rev-vdW-DF2": 3.36, "RPBE": 2.52, "ωB97M-V": 3.72}, {"member": "CuCl₂(001)", "note": "[Cu's share of the crystal] + 2 H₂O → Cu(OH)₂ + 2 HCl. It doesn't depend on the face. Its own record lists a doubt.", "r²SCAN+rVV10": 3.57, "HSE06-D3(BJ)": 3.81, "rev-vdW-DF2": 3.01, "RPBE": 2.02}, {"member": "LaCl₃(10-10)", "note": "[La's share of the crystal] + 3 H₂O → La(OH)₃ + 3 HCl. It doesn't depend on the face.", "r²SCAN+rVV10": 5.54, "HSE06-D3(BJ)": 5.8, "rev-vdW-DF2": 4.96, "RPBE": 3.4, "ωB97M-V": 5.73}, {"member": "MgCl₂(10-14)", "note": "[Mg's share of the crystal] + 2 H₂O → Mg(OH)₂ + 2 HCl. It doesn't depend on the face.", "r²SCAN+rVV10": 4.48, "HSE06-D3(BJ)": 4.64, "rev-vdW-DF2": 4.05, "RPBE": 3.28, "ωB97M-V": 4.44}, {"member": "MnCl₂(10-14)", "note": "[Mn's share of the crystal] + 2 H₂O → Mn(OH)₂ + 2 HCl. It doesn't depend on the face.", "r²SCAN+rVV10": 4.08, "HSE06-D3(BJ)": 4.33, "rev-vdW-DF2": 3.49, "RPBE": 2.56, "ωB97M-V": 4.34}, {"member": "NiCl₂(10-14)", "note": "[Ni's share of the crystal] + 2 H₂O → Ni(OH)₂ + 2 HCl. It doesn't depend on the face.", "r²SCAN+rVV10": 4.29, "HSE06-D3(BJ)": 4.33, "rev-vdW-DF2": 3.51, "RPBE": 2.44, "ωB97M-V": 4.33}, {"member": "α-PdCl₂(110)", "note": "[Pd's share of the crystal] + 2 H₂O → Pd(OH)₂ + 2 HCl. The Pd ion's spin changes, on which methods differ much. It doesn't depend on the face.", "r²SCAN+rVV10": 4.71, "HSE06-D3(BJ)": 4.85, "rev-vdW-DF2": 4.34, "RPBE": 3.07}, {"member": "δ-ZnCl₂(100)", "note": "[Zn's share of the crystal] + 2 H₂O → Zn(OH)₂ + 2 HCl. It doesn't depend on the face.", "r²SCAN+rVV10": 3.55, "HSE06-D3(BJ)": 3.67, "rev-vdW-DF2": 3.08, "RPBE": 2.29, "ωB97M-V": 3.55}], "agreement": {"margin": 0.03, "all methods but RPBE": {"on_each_member's_sign": {"agree": 9, "disagree": 0}, "on_each_pair's_order": {"agree": 34, "disagree": 1, "too_close_to_tell": 1}}, "all methods": {"on_each_member's_sign": {"agree": 9, "disagree": 0}, "on_each_pair's_order": {"agree": 31, "disagree": 5}}, "HSE06-D3(BJ) against r²SCAN+rVV10": {"on_each_member's_sign": {"agree": 9, "disagree": 0}, "on_each_pair's_order": {"agree": 34, "disagree": 0, "too_close_to_tell": 2}, "mean_difference": 0.162, "mean_absolute_difference_as_percent_of_the_mean_size": 3.8, "mean_absolute_difference_in_changes_between_members_as_percent_of_their_mean_size": 13.6}, "rev-vdW-DF2 against r²SCAN+rVV10": {"on_each_member's_sign": {"agree": 9, "disagree": 0}, "on_each_pair's_order": {"agree": 34, "disagree": 0, "too_close_to_tell": 2}, "mean_difference": -0.544, "mean_absolute_difference_as_percent_of_the_mean_size": 12.9, "mean_absolute_difference_in_changes_between_members_as_percent_of_their_mean_size": 18.2}, "ωB97M-V against r²SCAN+rVV10": {"on_each_member's_sign": {"agree": 7, "disagree": 0}, "on_each_pair's_order": {"agree": 20, "disagree": 0, "too_close_to_tell": 1}, "mean_difference": 0.0571, "mean_absolute_difference_as_percent_of_the_mean_size": 3.0, "mean_absolute_difference_in_changes_between_members_as_percent_of_their_mean_size": 26.8}, "RPBE against r²SCAN+rVV10": {"on_each_member's_sign": {"agree": 9, "disagree": 0}, "on_each_pair's_order": {"agree": 31, "disagree": 4, "too_close_to_tell": 1}, "mean_difference": -1.57, "mean_absolute_difference_as_percent_of_the_mean_size": 37.2, "mean_absolute_difference_in_changes_between_members_as_percent_of_their_mean_size": 47.5}}}]}